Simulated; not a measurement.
{"formula": "ScMgIr", "space_group": "P-62m", "property": "Mössbauer parameters", "of": {"nucleus": "193Ir"}, "method": {"name": "r²SCAN", "program": "dft", "known_error": "These runs use's own PAW data, which differ from the ground state's."}, "notes": ["Spin–orbit coupling is left out, which can move the gradients at and beside Ir. In our tests it moved some heavy elements' by next to nothing, and Bi's in Bi₂Se₃ by over half."], "caution": "Some of these results are doubtful; see the notes after them.", "structure": {"cell": {"a": 7.011, "c": 3.853}, "sites": [["Sc", "3f", 0.4063, 0, 0], ["Mg", "3g", 0.7488, 0, 0.5], ["Ir", "1a", 0, 0, 0], ["Ir", "2d", "1/3", "2/3", 0.5]], "relaxed_in": "r²SCAN", "starting_structure": "a calculated one from the Alexandria database"}, "values": {"sites": {"Ir1": {"isomer_shift_mm_per_s": 2.18, "quadrupole_splitting_mm_per_s": 0.26, "Vzz_1e21_V_per_m2": 1.68, "asymmetry": 0, "Vzz_axis": "along c"}, "Ir2": {"isomer_shift_mm_per_s": 2.23, "quadrupole_splitting_mm_per_s": 1.52, "Vzz_1e21_V_per_m2": 9.87, "asymmetry": 0, "Vzz_axis": "along c"}}, "mean_isomer_shift_mm_per_s": 2.21}, "ground_state": {"method": "r²SCAN", "program": "dft", "energy_above_hull_meV_per_atom": 94, "magnetic_order": "none"}, "notes_on_the_results": {"notes": ["The parameters are for atoms at rest. Velocities are for the γ ray of 73 keV. The splitting has the sign of eQVzz, for the ground level's tabulated quadrupole moment Q of +751 mb (Stone, IAEA, INDC(NDS)-0833, 2021). A site's number counts its element's sites in the structure's order.", "At Ir1, a coarser mesh of k-points changes the quadrupole splitting by 0.05 mm/s.", "By Löwdin's projections in the DFT code, Ir1's d orbitals hold 8.71 electrons, and dxy + dx²−y² − (dxz + dyz)/2 − dz² is −0.11, with z along the axis of Vzz; Ir2's d orbitals hold 8.47 electrons, and dxy + dx²−y² − (dxz + dyz)/2 − dz² is +0.06, with z along the axis of Vzz. These counts move charge from anions to cations, so they compare only between sites with like neighbours, and to about 0.03 electron. A positive imbalance makes Vzz more positive, but uneven p orbitals, which aren't counted, often outweigh it.", "The isomer shift is against Ir metal, from the density at the nucleus by a straight line that is fitted to the measured shifts of 7 sites. So few sites make the known error itself unsure, and five of them are complex ions, which we calculated in salts of our own choice."]}, "run_times": {"this_property": ["r²SCAN single point with electric field gradients (9 atoms, 3,024 k-points): 2.1 min on 4 vCPUs (Intel Xeon).", "r²SCAN single point with electric field gradients on a coarser k-mesh as a check (9 atoms, 1,377 k-points): 59 s on 4 vCPUs (Intel Xeon).", "r²SCAN single point (9 atoms, 637 k-points): 28 s on 4 vCPUs (AMD EPYC).", "Together these used 14 vCPU-minutes."]}}